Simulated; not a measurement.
{"series": "GaN with 8 Zn on cation sites and 4 X on cation sites, in a cell of 48 formula units, stress-free", "what_changes": "the element X", "about": "These values are gathered from the members' own records, and the series may have further members that aren't given here. A pair of members is compared in the methods that have both. The methods disagree on it if two put it in opposite orders, each by more than any stated margin, and it's otherwise too close to tell if one is within that margin. Signs are counted likewise. A percentage is null where the mean size is within the margin. Agreement between methods doesn't show that they're right.", "quantities": [{"quantity": "the rock salt phase's energy over the wurtzite phase's, in meV per formula unit", "methods_and_checks": ["DFT, from structures that the learned potential PET-MAD proposed. Each semilocal functional has its own relaxations, and any other method is a single point on those of r²SCAN+rVV10. Rock salt's cations are always quasi-random. The nearest checks against measurements follow, for r²SCAN+rVV10. The dopant's share past which rock salt is lower than wurtzite, against where it first appears in films: 33% off on 4 values (mark 25%). This missed our marks. It's 49% against 35 to 40% in AlScN, 37% against 58% in ZnMgO, and 19% against 30% in AlCrN."], "members": [{"member": "Nb", "r²SCAN+rVV10": 685.5, "r²SCAN": 739.9, "PBEsol": 657.9, "LDA": 670.3, "HSE06": 743.5}, {"member": "Ta", "r²SCAN+rVV10": 678.1, "r²SCAN": 733.3, "PBEsol": 653.4, "LDA": 667.5, "HSE06": 733.2}], "agreement": {"margin": 2.0, "all methods": {"on_each_member's_sign": {"agree": 2, "disagree": 0}, "on_each_pair's_order": {"agree": 1, "disagree": 0}}, "r²SCAN against r²SCAN+rVV10": {"on_each_member's_sign": {"agree": 2, "disagree": 0}, "on_each_pair's_order": {"agree": 1, "disagree": 0}, "mean_difference": 54.8, "mean_absolute_difference_as_percent_of_the_mean_size": 8.0, "mean_absolute_difference_in_changes_between_members_as_percent_of_their_mean_size": 10.8}, "PBEsol against r²SCAN+rVV10": {"on_each_member's_sign": {"agree": 2, "disagree": 0}, "on_each_pair's_order": {"agree": 1, "disagree": 0}, "mean_difference": -26.2, "mean_absolute_difference_as_percent_of_the_mean_size": 3.8, "mean_absolute_difference_in_changes_between_members_as_percent_of_their_mean_size": 39.2}, "LDA against r²SCAN+rVV10": {"on_each_member's_sign": {"agree": 2, "disagree": 0}, "on_each_pair's_order": {"agree": 1, "disagree": 0}, "mean_difference": -12.9, "mean_absolute_difference_as_percent_of_the_mean_size": 1.9, "mean_absolute_difference_in_changes_between_members_as_percent_of_their_mean_size": 62.2}, "HSE06 against r²SCAN+rVV10": {"on_each_member's_sign": {"agree": 2, "disagree": 0}, "on_each_pair's_order": {"agree": 1, "disagree": 0}, "mean_difference": 56.6, "mean_absolute_difference_as_percent_of_the_mean_size": 8.3, "mean_absolute_difference_in_changes_between_members_as_percent_of_their_mean_size": 39.2}}}, {"quantity": "the wurtzite phase's gap, in eV", "methods_and_checks": ["DFT, from structures that the learned potential PET-MAD proposed. Each semilocal functional has its own relaxations, and any other method is a single point on those of r²SCAN+rVV10. The gap counts a defect's level. The nearest checks against measurements follow. The HSE06 gap, against AlScN, AlBN, AlYN and ZnMgO films: 12% off on 13 values (mark 10%); the changes are 39% off; 7 of 8 go the right way. This missed our marks."], "members": [{"member": "Nb", "r²SCAN+rVV10": 1.44, "r²SCAN": 1.47, "PBEsol": 1.17, "LDA": 1.1, "HSE06": 2.29}, {"member": "Ta", "r²SCAN+rVV10": 1.67, "r²SCAN": 1.68, "PBEsol": 1.26, "LDA": 1.4, "HSE06": 2.59}], "agreement": {"margin": 0.03, "all methods": {"on_each_member's_sign": {"agree": 2, "disagree": 0}, "on_each_pair's_order": {"agree": 1, "disagree": 0}}, "r²SCAN against r²SCAN+rVV10": {"on_each_member's_sign": {"agree": 2, "disagree": 0}, "on_each_pair's_order": {"agree": 1, "disagree": 0}, "mean_difference": 0.02, "mean_absolute_difference_as_percent_of_the_mean_size": 1.3, "mean_absolute_difference_in_changes_between_members_as_percent_of_their_mean_size": 8.7}, "PBEsol against r²SCAN+rVV10": {"on_each_member's_sign": {"agree": 2, "disagree": 0}, "on_each_pair's_order": {"agree": 1, "disagree": 0}, "mean_difference": -0.34, "mean_absolute_difference_as_percent_of_the_mean_size": 21.9, "mean_absolute_difference_in_changes_between_members_as_percent_of_their_mean_size": 60.9}, "LDA against r²SCAN+rVV10": {"on_each_member's_sign": {"agree": 2, "disagree": 0}, "on_each_pair's_order": {"agree": 1, "disagree": 0}, "mean_difference": -0.305, "mean_absolute_difference_as_percent_of_the_mean_size": 19.6, "mean_absolute_difference_in_changes_between_members_as_percent_of_their_mean_size": 30.4}, "HSE06 against r²SCAN+rVV10": {"on_each_member's_sign": {"agree": 2, "disagree": 0}, "on_each_pair's_order": {"agree": 1, "disagree": 0}, "mean_difference": 0.885, "mean_absolute_difference_as_percent_of_the_mean_size": 56.9, "mean_absolute_difference_in_changes_between_members_as_percent_of_their_mean_size": 30.4}}}, {"quantity": "the barrier to uniform reversal by the layered hexagonal structure, in meV per formula unit", "methods_and_checks": ["DFT, from structures that the learned potential PET-MAD proposed. Each semilocal functional has its own relaxations, and any other method is a single point on those of r²SCAN+rVV10. A barrier is its top over the starting state, so it leaves out the larger climb from any lower structure on the way. Barriers have no measured values. The nearest checks against measurements follow, for r²SCAN+rVV10. The steepest slope of a uniform reversal's energy against its polarisation, in stress-free cells, against alloy films' coercive fields: 4.0 times as large on 9 values (mark 50%). This missed our marks. In clamped AlScN it's 6 times. Films switch by nuclei and moving walls. That slope's relative changes, against those of coercive fields: the changes are 39% off; 12 of 14 go the right way. This met our marks."], "members": [{"member": "Nb", "r²SCAN+rVV10": 367.1, "r²SCAN": 374.9, "PBEsol": 346.5, "LDA": 357.6, "HSE06": 371.0}, {"member": "Ta", "r²SCAN+rVV10": 372.1, "r²SCAN": 380.4, "PBEsol": 352.2, "LDA": 364.0, "HSE06": 375.1}], "agreement": {"margin": 2.0, "all methods": {"on_each_member's_sign": {"agree": 2, "disagree": 0}, "on_each_pair's_order": {"agree": 1, "disagree": 0}}, "r²SCAN against r²SCAN+rVV10": {"on_each_member's_sign": {"agree": 2, "disagree": 0}, "on_each_pair's_order": {"agree": 1, "disagree": 0}, "mean_difference": 8.05, "mean_absolute_difference_as_percent_of_the_mean_size": 2.2, "mean_absolute_difference_in_changes_between_members_as_percent_of_their_mean_size": 10.0}, "PBEsol against r²SCAN+rVV10": {"on_each_member's_sign": {"agree": 2, "disagree": 0}, "on_each_pair's_order": {"agree": 1, "disagree": 0}, "mean_difference": -20.3, "mean_absolute_difference_as_percent_of_the_mean_size": 5.5, "mean_absolute_difference_in_changes_between_members_as_percent_of_their_mean_size": 14.0}, "LDA against r²SCAN+rVV10": {"on_each_member's_sign": {"agree": 2, "disagree": 0}, "on_each_pair's_order": {"agree": 1, "disagree": 0}, "mean_difference": -8.8, "mean_absolute_difference_as_percent_of_the_mean_size": 2.4, "mean_absolute_difference_in_changes_between_members_as_percent_of_their_mean_size": 28.0}, "HSE06 against r²SCAN+rVV10": {"on_each_member's_sign": {"agree": 2, "disagree": 0}, "on_each_pair's_order": {"agree": 1, "disagree": 0}, "mean_difference": 3.45, "mean_absolute_difference_as_percent_of_the_mean_size": 0.9, "mean_absolute_difference_in_changes_between_members_as_percent_of_their_mean_size": 18.0}}}, {"quantity": "the barrier on the lowest free path found, in meV per formula unit", "methods_and_checks": ["DFT, from structures that the learned potential PET-MAD proposed. Each semilocal functional has its own relaxations, and any other method is a single point on those of r²SCAN+rVV10. A barrier is its top over the starting state, so it leaves out the larger climb from any lower structure on the way. On a free path the rows of atoms needn't reverse in step, so its barrier depends on the cell's size. The main method is r²SCAN+rVV10. The other methods have only the saddle that is highest in the main one. Barriers have no measured values. The nearest checks against measurements follow, for r²SCAN+rVV10. The steepest slope of a uniform reversal's energy against its polarisation, in stress-free cells, against alloy films' coercive fields: 4.0 times as large on 9 values (mark 50%). This missed our marks. In clamped AlScN it's 6 times. Films switch by nuclei and moving walls. That slope's relative changes, against those of coercive fields: the changes are 39% off; 12 of 14 go the right way. This met our marks."], "members": [{"member": "Nb", "r²SCAN+rVV10": 108.0, "r²SCAN": 103.4, "PBEsol": 100.8, "LDA": 105.7, "HSE06": 102.2}, {"member": "Ta", "r²SCAN+rVV10": 111.1, "r²SCAN": 104.9, "PBEsol": 104.2, "LDA": 111.6, "HSE06": 100.9}], "agreement": {"margin": 2.0, "all methods": {"on_each_member's_sign": {"agree": 2, "disagree": 0}, "on_each_pair's_order": {"agree": 0, "disagree": 0, "too_close_to_tell": 1}}, "r²SCAN against r²SCAN+rVV10": {"on_each_member's_sign": {"agree": 2, "disagree": 0}, "on_each_pair's_order": {"agree": 0, "disagree": 0, "too_close_to_tell": 1}, "mean_difference": -5.4, "mean_absolute_difference_as_percent_of_the_mean_size": 4.9, "mean_absolute_difference_in_changes_between_members_as_percent_of_their_mean_size": 51.6}, "PBEsol against r²SCAN+rVV10": {"on_each_member's_sign": {"agree": 2, "disagree": 0}, "on_each_pair's_order": {"agree": 1, "disagree": 0}, "mean_difference": -7.05, "mean_absolute_difference_as_percent_of_the_mean_size": 6.4, "mean_absolute_difference_in_changes_between_members_as_percent_of_their_mean_size": 9.7}, "LDA against r²SCAN+rVV10": {"on_each_member's_sign": {"agree": 2, "disagree": 0}, "on_each_pair's_order": {"agree": 1, "disagree": 0}, "mean_difference": -0.9, "mean_absolute_difference_as_percent_of_the_mean_size": 1.3, "mean_absolute_difference_in_changes_between_members_as_percent_of_their_mean_size": 90.3}, "HSE06 against r²SCAN+rVV10": {"on_each_member's_sign": {"agree": 2, "disagree": 0}, "on_each_pair's_order": {"agree": 0, "disagree": 0, "too_close_to_tell": 1}, "mean_difference": -8.0, "mean_absolute_difference_as_percent_of_the_mean_size": 7.3, "mean_absolute_difference_in_changes_between_members_as_percent_of_their_mean_size": 141.9}}}, {"quantity": "the polarisation that reverses by the layered hexagonal structure, in μC/cm²", "methods_and_checks": ["DFT, from structures that the learned potential PET-MAD proposed. Each semilocal functional has its own relaxations, and any other method is a single point on those of r²SCAN+rVV10. The nearest checks against measurements follow, for r²SCAN+rVV10. The polarisation, against the remanent one of AlScN, AlBN, AlYN, AlGdN, GaScN and ZnMgO films: 7% off on 15 values (mark 10%); the changes are 37% off; 6 of 6 go the right way. This met our marks."], "members": [{"member": "Nb", "r²SCAN+rVV10": 131.4, "r²SCAN": 130.8, "PBEsol": 131.3, "LDA": 133.9}, {"member": "Ta", "r²SCAN+rVV10": 131.4, "r²SCAN": 130.8, "PBEsol": 131.2, "LDA": 133.9}], "agreement": {"margin": 0.3, "all methods": {"on_each_member's_sign": {"agree": 2, "disagree": 0}, "on_each_pair's_order": {"agree": 0, "disagree": 0, "too_close_to_tell": 1}}, "r²SCAN against r²SCAN+rVV10": {"on_each_member's_sign": {"agree": 2, "disagree": 0}, "on_each_pair's_order": {"agree": 0, "disagree": 0, "too_close_to_tell": 1}, "mean_difference": -0.6, "mean_absolute_difference_as_percent_of_the_mean_size": 0.5, "mean_absolute_difference_in_changes_between_members_as_percent_of_their_mean_size": null}, "PBEsol against r²SCAN+rVV10": {"on_each_member's_sign": {"agree": 2, "disagree": 0}, "on_each_pair's_order": {"agree": 0, "disagree": 0, "too_close_to_tell": 1}, "mean_difference": -0.15, "mean_absolute_difference_as_percent_of_the_mean_size": 0.1, "mean_absolute_difference_in_changes_between_members_as_percent_of_their_mean_size": null}, "LDA against r²SCAN+rVV10": {"on_each_member's_sign": {"agree": 2, "disagree": 0}, "on_each_pair's_order": {"agree": 0, "disagree": 0, "too_close_to_tell": 1}, "mean_difference": 2.5, "mean_absolute_difference_as_percent_of_the_mean_size": 1.9, "mean_absolute_difference_in_changes_between_members_as_percent_of_their_mean_size": null}}}]}